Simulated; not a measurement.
{"formula": "Sr2Pd3Sn4", "space_group": "Fmmm", "property": "optical response and colour of a metal", "method": {"name": "r²SCAN", "program": "dft", "known_error": "In our tests on 21 metals, its reflectance near 633 nm missed the measured one by 4 percentage points in the median, but by 19 to 28 in copper, TiN and AuAl₂, and in an earlier test by 38 in VN."}, "notes": ["The spectrum is that of independent particles, without local fields or spin–orbit coupling. The free electrons' damping isn't calculated, but taken as 0.1 eV. The transitions between bands are smeared by 0.1 eV, and their lifetimes, which would smooth peaks and dips, are left out.", "A reflectance is a flat surface's at normal incidence, and the colour is that of its mirror reflection in daylight. They and ε are means over polarisations. The film is free-standing and has that mean ε, and the sunlight is AM1.5G. The sphere is far smaller than the wavelength, and a value for a range is a mean over photon energy.", "The lowest plasmon is taken as the first energy at which ε₁ rises through zero with an ε₂ under 2, or under 5 if that zero is sharp. The strongest peak of energy loss can lie far higher. Over 8 eV ε₁ often grazes zero, so the plasmon can be many eV wide, and another zero could have counted. Its energy hasn't been tested against measurement."], "values": {"unscreened_plasma_energy_of_free_electrons_eV": 3.85, "least_unscreened_plasma_energy_over_polarisations_eV": 3.48, "polarisation_of_plasmon_and_onset": "along b", "lowest_plasmon_eV": 12.24, "interband_onset_eV": null, "reflectance_percent": {"450 nm": 55, "550 nm": 58, "633 nm": 60, "650 nm": 59}, "permittivity_at_633_nm": {"ε1": -5.5, "ε2": 22}, "interband_ε2": {"0.5 eV": 52, "0.75 eV": 38, "1 eV": 30, "1.25 eV": 25, "1.5 eV": 26, "2 eV": 22, "3 eV": 8.9, "5 eV": 5.5}, "plasmonic_quality_−ε1/ε2_at_633_nm": 0.24, "colour_CIELAB": {"L*": 81, "a*": 0, "b*": 4, "C*": 4}, "sunlight_absorbed_by_an_opaque_piece_percent": 40, "daylight_through_a_10_nm_film_percent": 25, "width_of_hyperbolic_range_eV": 0.0, "absorption_of_a_small_sphere_in_water_um2_per_um3": {"400 to 700 nm": 20, "700 to 1350 nm": 5.7}, "mean_interband_ε2_from_800_to_2500_nm": 32}, "structure": {"cell": {"a": 5.975, "b": 10.656, "c": 13.658}, "sites": [["Sr", "8i", 0, 0, 0.368], ["Pd", "4a", 0, 0, 0], ["Pd", "8e", 0.25, 0.25, 0], ["Sn", "16m", 0, 0.1714, 0.1529]], "relaxed_in": "r²SCAN", "starting_structure": "a calculated one from the Alexandria database"}, "ground_state": {"method": "r²SCAN", "program": "dft", "energy_above_hull_meV_per_atom": 125, "magnetic_order": "none"}, "notes_on_the_results": {"notes": ["The free electrons' plasma energy is 3.85 eV (3.5 along a, 4.4 along b and 3.6 along c). The plasmon is given for light polarised along b, where the crystal conducts best. That polarisation's ε₁ first rises through zero at 4.10 eV, but with an ε₂ of 6.7 that is too damped to count as a plasmon. The lowest zero that is sharp, or has little loss, is the plasmon at 12.24 eV.", "For light polarised along b, the ε₂ of the transitions between bands is already over 1 at 0.3 eV, the lowest energy that is looked at, so no onset is given. A clear window, in which it stays under 1 just above the plasmon, is looked for only where the plasmon lies under 5 eV.", "At 633 nm, depending on the polarisation, it reflects 56% along a, 58% along b and 66% along c, a contrast of 10 points.", "The absorption of a small sphere of it in water has no strong, clear peak between 0.5 and 5 eV, but rises to 94 μm² per μm³ by 5 eV. The sphere's plasmon needs ε₁ near −3.5 and a small ε₂.", "From 1.15 eV to 1.88 eV, ε₁ is negative for one polarisation and positive for another, and that is the widest of several such stretches. But to count as hyperbolic it has to be larger in size than ε₂ in both, and no such range is 0.05 eV wide. Within that stretch it comes nearest at 1.28 eV, where ε is 2.6 + 23i along a, −6.4 + 17i along b and 5.3 + 39i along c."]}, "run_times": {"this_property": ["r²SCAN single point with independent-particle optics (9 atoms, 256 k-points, 128-point k-mesh for the optics, 153 bands, k·p interpolation between the k-points): 2.5 min on 4 vCPUs (Intel Xeon)."]}}